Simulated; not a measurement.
{"formula": "Y10NiSb5", "space_group": "Pmc2_1", "property": "Mössbauer parameters", "of": {"nucleus": "121Sb"}, "method": {"name": "r²SCAN+rVV10", "program": "dft", "known_error": "These runs use the DFT code's usual PAW data, as the ground state did."}, "notes": ["The parameters are for atoms at rest. Velocities are for the γ ray of 37.13 keV. The coupling is eQVzz, for the ground level's tabulated quadrupole moment Q of −543 mb (Stone, IAEA, INDC(NDS)-0833, 2021). A site's number counts its element's sites in the structure's order.", "The hyperfine field rests on the calculated magnetic order, leaves out its orbital and dipolar parts, and isn't given as a value. At Sb in Pd₂MnSb it was 15% too large (Phys. Rev. C 13, OSTI 7362589).", "Spin–orbit coupling is left out, which can move the gradients at and beside Sb. In our tests it moved some heavy elements' by next to nothing, and Bi's in Bi₂Se₃ by over half.", "The gradients are those of the magnetic state, whose order, uneven filling of the orbitals or slight distortion can give a site a gradient or an asymmetry that the structure's symmetry forbids.", "Where the asymmetry is near 1, the signs and Vzz's axis say little."], "caution": "The crystal's structure or ground state is in some doubt; see the notes after the results.", "values": {"sites": {"Sb1": {"isomer_shift_mm_per_s": 1.7, "quadrupole_coupling_mm_per_s": -3.94, "Vzz_1e21_V_per_m2": 8.98, "asymmetry": 0.33, "Vzz_axis": "at 86° to its shortest bond (to Y)", "contact_hyperfine_field_T": null}, "Sb2": {"isomer_shift_mm_per_s": 1.77, "quadrupole_coupling_mm_per_s": -2.1, "Vzz_1e21_V_per_m2": 4.78, "asymmetry": 0.87, "Vzz_axis": "at 78° to its shortest bond (to Y)", "contact_hyperfine_field_T": null}, "Sb3": {"isomer_shift_mm_per_s": 1.8, "quadrupole_coupling_mm_per_s": -2.11, "Vzz_1e21_V_per_m2": 4.82, "asymmetry": 0.35, "Vzz_axis": "at 72° to its shortest bond (to Y)", "contact_hyperfine_field_T": null}}, "mean_isomer_shift_mm_per_s": 1.77}, "structure": {"cell": {"a": 9.134, "b": 7.985, "c": 11.956}, "sites": [["Y", "2a", 0, 0.0913, 0], ["Y", "2a", 0, 0.2013, 0.2932], ["Y", "2a", 0, 0.3789, 0.5999], ["Y", "2b", 0.5, 0.0945, 0.0065], ["Y", "2b", 0.5, 0.2695, 0.2907], ["Y", "2b", 0.5, 0.4214, 0.5692], ["Y", "4c", 0.1864, 0.4368, 0.8624], ["Y", "4c", 0.2782, 0.069, 0.7273], ["Ni", "2a", 0, 0.1739, 0.7827], ["Sb", "2b", 0.5, 0.3421, 0.8183], ["Sb", "4c", 0.2422, 0.3167, 0.1214], ["Sb", "4c", 0.2574, 0.1836, 0.4666]], "relaxed_in": "r²SCAN+rVV10", "starting_structure": "a guess, made by putting other elements into another crystal's structure, and relaxing or resizing it with learned potentials"}, "ground_state": {"method": "r²SCAN+rVV10", "program": "dft", "energy_above_hull_meV_per_atom": 7, "magnetic_order": "ferromagnetic", "kind_of_order_is_decided_in_this_method": false}, "notes_on_the_results": {"notes": ["At Sb1 the calculation gives a contact hyperfine field of −1.1 T, counted as positive along the crystal's net spin moment.", "At Sb2 the calculation gives a contact hyperfine field of −0.6 T, counted as positive along the crystal's net spin moment.", "At Sb3 the calculation gives a contact hyperfine field of −0.6 T, counted as positive along the crystal's net spin moment.", "By Löwdin's projections in the DFT code, Sb1's valence shell holds 1.47 s and 3.93 p electrons, of which the p orbital along the axis of Vzz holds 1.29 electrons, and the two across it 1.32 each on average; Sb2's valence shell holds 1.50 s and 3.94 p electrons, of which the p orbital along the axis of Vzz holds 1.30 electrons, and the two across it 1.32 each on average; Sb3's valence shell holds 1.49 s and 3.93 p electrons, of which the p orbital along the axis of Vzz holds 1.30 electrons, and the two across it 1.32 each on average. These counts move charge from anions to cations, so they compare only between sites with like neighbours, and to about 0.03 electron. In our tests an imbalance of under 0.2 electron followed the gradient poorly. In a few test crystals an s electron was worth about −19 mm/s of shift, and a p electron +1.", "The isomer shift is against InSb, from the density at the nucleus by a straight line that is fitted to the measured shifts of 16 sites. How well it ranks similar crystals hasn't been tested.", "The remaining notes are on the crystal's structure and ground state.", "The magnetic order is undecided, since the lowest states are too close to rank with confidence. DFT often gives a metal weak moments that the real one lacks, so this one's may not be real."]}, "run_times": {"this_property": ["r²SCAN+rVV10 single point with electric field gradients (32 atoms, 120 k-points, spin-polarised): 4.9 min on 16 vCPUs (Intel Xeon).", "r²SCAN+rVV10 single point with electric field gradients on a coarser k-mesh as a check (32 atoms, 72 k-points, spin-polarised): 11 min on 16 vCPUs (Intel Xeon).", "r²SCAN+rVV10 single point (32 atoms, 128 k-points, spin-polarised): 17 min on 16 vCPUs (Intel Xeon).", "Together these used 8.6 vCPU-hours."]}}